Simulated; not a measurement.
{"formula": "Y2Ag2NpS6", "space_group": "C2/m", "property": "magnetic ordering temperature, exchange couplings and magnons", "method": {"name": "r²SCAN linear response, with a classical Monte Carlo", "program": "The DFT code and UppASD 6.0.2", "known_error": "Our tests had too few crystals with such spins to give its error."}, "notes": ["These values belong to the calculated collinear order, which may well not be the real one, and another order would have others.", "The spins are turned slightly, with all the electrons free to relax, and the energy is mapped on E = −Σ J e·e over pairs of unit vectors, so a positive J favours parallel spins.", "The response is on a k-mesh of 40 points, with 232 empty bands and a smearing of 0.05 eV.", "The Curie–Weiss temperature is much rougher than an ordering temperature, and can have the wrong sign where couplings compete.", "With the same couplings, quantum spins S would have mean-field and Curie–Weiss temperatures (S + 1)/S times as large as these classical ones.", "The remaining notes are on the crystal's structure and ground state.", "A partly filled 5f shell has several states in r²SCAN, and a calculation can end in one that is up to 0.1 eV per atom above the lowest, with another gap and another ranking of the magnetic orders.", "The ground state's moments on neptunium are the spins alone, without the orbital moments that spin–orbit coupling brings. The real moments on neptunium, and their order, may be quite different, or they may vanish.", "r²SCAN puts the filled 5f levels of neptunium too high and the empty ones too low, so the real gap may be much wider than r²SCAN's.", "With spin–orbit coupling a gap in r²SCAN is usually too narrow, so it needn't be nearer the real one than the gap without.", "r²SCAN can choose the wrong magnetic order, or give one to a crystal that really has none."], "caution": "Some of these results are doubtful; see the notes after them.", "structure": {"cell": {"a": 6.939, "b": 12.132, "c": 6.463, "beta": 100.6}, "sites": [["Ag", "4g", 0, 0.1246, 0], ["Y", "4h", 0, 0.3344, 0.5], ["Np", "2c", 0, 0, 0.5], ["S", "4i", 0.2873, 0, 0.2716], ["S", "8j", 0.2026, 0.1664, 0.7264]], "relaxed_in": "r²SCAN", "starting_structure": "a calculated one from the Alexandria database"}, "values": {"neel_temperature_K": null}, "ground_state": {"method": "r²SCAN", "program": "dft", "energy_above_hull_meV_per_atom": 24, "magnetic_order": "antiferromagnetic"}, "notes_on_the_results": {"notes": ["Because of the f moments of Np, none of the figures below is given as a value.", "In this calculation it is an insulator. Its spins are Np 3.00 μB, with what they induce around them. Spin–orbit coupling is left out, and the functional describes the f moments of Np badly, so what follows may be far from the truth.", "The chief couplings in meV, each with the first atom's number of such neighbours and how their spins lie: Np–Np +0.06 (2 at 6.46 Å, parallel), −0.07 (2 at 6.94 Å, opposed), −0.12 (4 at 6.99 Å, half opposed), +0.05 (4 at 9.07 Å, half opposed), −0.02 (2 at 10.32 Å, opposed).", "All of one atom's couplings add up to: Np +0.31 meV. In such a sum each counts as positive where it favours this order. The model fades them out between 7 and 14 Å, and each sum is of the faded ones, though the chief couplings are given whole. Pairs that the crystal's symmetry relates have different couplings in this order, which no Heisenberg model on a rigid lattice would give. The couplings are therefore averaged, and then add up to: Np +0.28 meV. In the model, parallel spins lie 0.32 meV per spin above this order, with the structure held.", "Cooled in UppASD, the model ends in another collinear order, 0.07 meV per spin below this order. That gain is 33.2% of the cooled state's energy. In that state the Np–Np pairs at 6.94 Å that are opposed in this order have a mean cosine of +1.00, and the Np–Np pairs at 6.99 Å that are parallel in this order have a mean cosine of −1.00. That is for the averaged couplings. With those that were calculated, a small turn lowers this order's energy markedly, so a canted state or another order may lie lower.", "In a classical Monte Carlo (UppASD) the cooled state orders at 0.86 K, against 1.6 K in mean field. That state isn't the collinear order that was calculated. Couplings from small turns may not hold so far from the calculated order, so they suggest only that turning some spins would lower it. The order's stiffness depends on distant couplings, which fade out of the model between 7 and 14 Å, so the Monte Carlo's figure is rough. The Curie–Weiss temperature is −1.4 K for these classical spins.", "In our tests this response put near neighbours' couplings up to about 4 meV too far in favour of the order that it started from. With couplings as weak as these, that can decide whether the order is stable, and raise its temperature and its magnons' energies and speeds."]}, "run_times": {"this_property": ["r²SCAN single point (22 atoms, 32 k-points, spin-polarised, light settings): 66 s on 16 vCPUs (Intel Xeon).", "r²SCAN single point with exchange couplings (22 atoms, 40 k-points, spin-polarised): 7.2 min on 32 vCPUs (Intel Xeon).", "UppASD, classical Heisenberg Monte Carlo temperature scan with the model's ground state (2 spins and 44 couplings per cell, supercells of some thousands of spins): 27 s on 16 vCPUs (AMD EPYC).", "Together these used 4.2 vCPU-hours."]}}